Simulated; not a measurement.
{"what": "The passage of one Cs atom through graphene with a trivacancy.", "series": ["Metals through graphene with a trivacancy (the metal changes)", "Cs through openings in graphene (the opening changes)"], "method": "Plane-wave PAW DFT in our DFT code, with a smooth cutoff about 390 eV, Gaussian smearing of 0.05 eV, a dipole correction and a search for lower electronic states at each minimum and top. Structures, and every value that names no other method, are from r²SCAN+rVV10 on a shifted 2×2 k-mesh, at its own lattice constant. The values of HSE06+rVV10, rev-vdW-DF2, RPBE are single points at those structures, and not their own minima or saddles. HSE06's rVV10 has our DFT code's own fitted damping. RPBE has no dispersion. Each value under energies includes the change that r²SCAN+rVV10 gave on a shifted 4×4 k-mesh. The periodic cell is neutral, with one guest, and the sheet free-standing, with no substrate, metal film or field. Energies are static, with no zero-point or thermal terms, and with collinear spin and no spin–orbit coupling.", "search": "The learned potential PET-MAD-S 1.6 proposed the structures: it dropped the atom on up to ten spots of each face (or of one, where they're alike) and put it at 16 random places in the sheet, all within 2.9 Å of the defect's middle, and relaxed 9 ways through, of which 1 had its minima relaxed in DFT. The minima and tops given here were then relaxed in r²SCAN+rVV10, with every atom free and the cell fixed, the tops by a climbing elastic band. The atom was also dropped into the widest channel in r²SCAN+rVV10 itself. The path is the lowest over all those hops, which may be joined through copies by symmetry. Hops that looked far lower than the highest weren't climbed. No path was tried on which the atom stays behind in place of one of the sheet's, so a lower route may exist.", "lab_check": "The barriers are unchecked, as we found no measured one for a metal's passage through a known opening. Against related measurements, mostly on supported sheets or bulk crystals, r²SCAN+rVV10 missed two of our marks. Taking a top under the free atom's energy plus 0.3 eV as passable, it gave 4 of 5 reported outcomes (3 of them inferred with DFT's help), but not the only one that was blocked, Au at bilayer silica. For K on graphene it gave a binding 46% (0.46 eV) stronger, and a height just over 7% lower, than those on graphite, against marks of 25% and 7%. It met our marks on 6 bond lengths in graphene's holes (1.2% off on average; 4 are EXAFS fits of N-doped carbon powders) and on adatoms' sites and magnetism (5 of 6 right, but not Co's site).", "known_errors": "The search can miss a lower path or minimum. A second one, with other random starts and twice the effort, moved 5 of 58 random cases' barriers by over 0.1 eV: one down by 0.4 eV (53%), and four up by 8 to 14%. Another learned potential led DFT to a barrier over 0.1 eV lower in 2 of 27 (by 4 to 5%), and to such a deeper minimum in 1 of 28 (by 7% of its binding). Cells about twice as large moved 10 barriers by 0.05 eV on average (1.5% of their mean, but 45% of the smallest), and their binding energies by up to 7%, though the cases that depend most on the k-mesh weren't among them. In 4 cases VASP, on the same structures, differed by up to 0.02 eV in the barrier (at most 8%) and up to 0.13 eV in the binding energy (29% of that one).", "definitions": "A minimum counts if the guest has pulled none of the sheet's atoms from its place and lies within 3.7 Å of the defect's axis, or else only where no other was found. A landing is the lowest such one that an atom dropped from that side relaxed into, which can lie within the sheet, or at which the proposed paths stopped at over 0.5 Å from the middle on that side, if the way from there has the same top. A barrier is the path's top over that landing, so it leaves out the energy to get away again afterwards. The binding energy is the free atom's and the empty sheet's, less that of the deepest minimum that counts, which needn't lie on the path. A height is over the sheet's middle plane, as that lies about the atom. The solid metal is bcc Cs.", "empty_sheet": {"cell": "C69", "unstrained_lattice_constant_A": 2.455, "faces_are_alike": true, "widest_straight_channel_radius_to_the_nuclei_A": 1.91, "buckling_A": 0.0, "cell_moment_muB": {"r²SCAN+rVV10": 1.0, "HSE06+rVV10": 1.0, "rev-vdW-DF2": 1.0, "RPBE": 1.0}, "about_the_moments": "On the finer k-mesh r²SCAN+rVV10 gives the cell 0.5 μB, so these moments, and the splitting of any levels, come partly from the coarser one.", "work_function_of_the_upper_face_eV": 4.8, "about": "This is the lowest form that was found from starts near the plain cut. One whose atoms have hopped to other sites could be lower.", "largest_move_as_the_opening_relaxed_A": 0.47}, "free_atom_moment_muB": {"r²SCAN+rVV10": 1.0, "HSE06+rVV10": 1.0, "rev-vdW-DF2": 1.0, "RPBE": 1.0}, "energies": {"barrier_from_above_eV": {"r²SCAN+rVV10": 5.93, "HSE06+rVV10": 6.08, "rev-vdW-DF2": 5.78, "RPBE": 6.31}, "binding_energy_eV": {"r²SCAN+rVV10": 3.03, "HSE06+rVV10": 3.04, "rev-vdW-DF2": 2.72, "RPBE": 2.25}, "top_over_the_free_atom_eV": {"r²SCAN+rVV10": 2.9, "HSE06+rVV10": 3.03, "rev-vdW-DF2": 3.06, "RPBE": 4.06}, "deepest_minimum_over_the_solid_metal_eV": {"r²SCAN+rVV10": -2.25}, "top_over_the_solid_metal_eV": {"r²SCAN+rVV10": 3.68}, "deepest_minimum_over_an_adatom_on_the_perfect_sheet_eV": {"r²SCAN+rVV10": -1.28, "HSE06+rVV10": -1.39, "rev-vdW-DF2": -1.19, "RPBE": -1.15}, "top_over_an_adatom_on_the_perfect_sheet_eV": {"r²SCAN+rVV10": 4.65, "HSE06+rVV10": 4.69, "rev-vdW-DF2": 4.59, "RPBE": 5.15}}, "agreement": {"barrier_from_above": "The 4 functionals span 0.53 eV (9% of r²SCAN+rVV10's value), and agree on the sign.", "binding_energy": "The 4 functionals span 0.79 eV (26% of r²SCAN+rVV10's value), and agree on the sign.", "top_over_the_free_atom": "The 4 functionals span 1.16 eV (40% of r²SCAN+rVV10's value), and agree on the sign."}, "rates": {"about": "log₁₀ of the passages a second of an atom at the upper landing, by Arrhenius's law with an assumed, and not calculated, attempt frequency of 10¹³ per second. It leaves out getting away on the far side, and the atom's leaving by easier ways.", "at_100_C": {"r²SCAN+rVV10": -67.1, "HSE06+rVV10": -69.1, "rev-vdW-DF2": -65.1, "RPBE": -72.2, "spread_in_decades": 7.2}, "at_400_C": {"r²SCAN+rVV10": -31.4, "HSE06+rVV10": -32.5, "rev-vdW-DF2": -30.3, "RPBE": -34.2, "spread_in_decades": 4.0}}, "landing_from_above": {"height_A": 2.52, "nearest_neighbours_A": {"C": [3.1, 3.25, 3.26, 3.32]}, "guest_hirshfeld_moment_muB": 0.04, "guest_bader_charge_e": 0.88, "largest_move_of_a_sheet_atom_A": 0.08, "cell_moment_muB": {"r²SCAN+rVV10": 1.0, "HSE06+rVV10": 1.0, "rev-vdW-DF2": 1.0, "RPBE": 1.0}, "work_function_of_the_upper_face_eV": 3.01}, "top_of_the_path": {"height_A": -0.58, "nearest_neighbours_A": {"C": [2.27, 2.32, 2.5, 2.52, 2.75, 2.75, 2.96, 3.06, 3.08, 3.27, 3.39]}, "guest_hirshfeld_moment_muB": 0.0, "guest_bader_charge_e": 1.0, "sheet_bonds_opened": ["C–C from 1.81 to 2.86 Å", "C–C from 1.84 to 2.73 Å"], "largest_move_of_a_sheet_atom_A": 1.05, "cell_moment_muB": {"r²SCAN+rVV10": 1.0, "HSE06+rVV10": 1.0, "rev-vdW-DF2": 1.0, "RPBE": 1.0}, "work_function_of_the_upper_face_eV": 4.33, "energy_of_bending_the_sheet_alone_eV": 3.21}, "path": {"about": "From above to below, in r²SCAN+rVV10, without the finer mesh. Energies count from the landing from above, and the images' include the smearing's entropy.", "steps": [{"minimum_eV": 0.0, "height_A": 2.52, "nearest_neighbours_A": {"C": [3.1, 3.25, 3.26, 3.32]}}, {"hop": "climbed", "top_eV": 5.92, "images_height_A": [2.52, 2.47, 2.19, 0.81, -0.03, -0.58, -2.07, -2.54, -2.52], "images_eV": [0.0, 0.46, 2.53, 5.69, 5.48, 5.92, 2.27, 0.44, 0.0], "images_cell_moment_muB": [1.0, 1.0, 1.0, 1.0, 1.0, 1.0, 1.0, 1.0, 1.0], "its_dips_relaxed": [{"minimum_eV": 5.48, "height_A": 0.02, "nearest_neighbours_A": {"C": [2.27, 2.33, 2.33, 2.52, 2.52, 2.69, 3.05, 3.05, 3.16, 3.16]}}]}, {"minimum_eV": 0.0, "height_A": -2.52, "nearest_neighbours_A": {"C": [3.1, 3.25, 3.26, 3.32]}}], "crosses_this_far_from_the_axis_A": 0.4}, "structures": {"about": "Cartesian positions in Å, from r²SCAN+rVV10, of the guest and of 24 of the sheet's atoms about its way.", "cell": [[14.728, 0.0, 0.0], [-7.364, 12.755, 0.0], [0.0, 0.0, 14.0]], "empty": ["C -1.23 2.19 0.00", "C 0.00 1.60 0.00", "C -1.24 3.63 0.00", "C 2.44 -4.03 0.00", "C 1.39 -1.63 0.00", "C 2.46 -2.60 0.00", "C 2.37 -0.11 0.00", "C 3.69 -0.62 0.00", "C 1.23 2.19 0.00", "C 2.40 1.37 0.00", "C 0.00 4.33 0.00", "C 1.24 3.63 0.00", "C 3.74 -2.02 0.00", "C 3.64 2.16 0.00", "C -3.69 -0.61 0.00", "C -2.44 -4.03 0.00", "C -3.74 -2.02 0.00", "C -2.46 -2.60 0.00", "C -2.38 -0.10 0.00", "C -3.65 2.17 0.00", "C -2.40 1.37 0.00", "C 0.00 -3.87 0.00", "C -1.38 -1.64 0.00", "C 0.00 -2.23 0.00"], "landing_from_above": ["Cs 0.00 -0.09 2.50", "C -1.23 2.20 -0.05", "C 0.00 1.62 -0.08", "C -1.24 3.64 -0.03", "C 2.44 -4.03 0.00", "C 1.39 -1.64 -0.01", "C 2.47 -2.60 0.01", "C 2.38 -0.10 -0.01", "C 3.69 -0.62 0.02", "C 1.23 2.20 -0.05", "C 2.40 1.37 -0.02", "C 0.00 4.34 -0.03", "C 1.24 3.64 -0.03", "C 3.74 -2.02 0.02", "C 3.65 2.17 0.00", "C -3.69 -0.62 0.02", "C -2.44 -4.03 0.00", "C -3.74 -2.02 0.02", "C -2.47 -2.60 0.01", "C -2.38 -0.10 -0.01", "C -3.65 2.17 0.00", "C -2.40 1.37 -0.02", "C 0.00 -3.87 -0.01", "C -1.39 -1.64 -0.01", "C 0.00 -2.24 -0.03"], "top_of_the_path": ["Cs 0.16 -0.38 -0.69", "C -1.23 2.36 -0.63", "C 0.00 1.86 -1.02", "C -1.24 3.75 -0.34", "C 2.46 -4.16 0.33", "C 1.19 -2.15 0.40", "C 2.43 -2.73 0.23", "C 2.55 0.25 -0.36", "C 3.67 -0.56 -0.18", "C 1.23 2.38 -0.68", "C 2.47 1.61 -0.53", "C 0.00 4.44 -0.27", "C 1.24 3.75 -0.36", "C 3.65 -1.99 0.01", "C 3.70 2.30 -0.31", "C -3.65 -0.57 -0.09", "C -2.47 -4.16 0.39", "C -3.67 -1.99 0.12", "C -2.45 -2.73 0.35", "C -2.50 0.19 -0.28", "C -3.68 2.27 -0.24", "C -2.44 1.57 -0.43", "C -0.01 -4.21 0.60", "C -1.24 -2.09 0.53", "C -0.02 -2.80 0.61"]}, "run_times": ["relaxation with r²SCAN+rVV10 in our DFT code (2 atoms): 4 s on 8 vCPUs (AMD EPYC).", "starting structures, relaxed by the learned potential PET-MAD-S 1.6 (69 atoms): 50 s on 4 vCPUs (AMD EPYC).", "r²SCAN+rVV10 relaxations in our DFT code, with searches for lower electronic states, 22 runs (69 to 70 atoms): 84 to 219 s each on 16 vCPUs (AMD EPYC, Intel Xeon).", "a search for resting places and paths, by the learned potential PET-MAD-S 1.6 (70 atoms): 691 s on 8 vCPUs (AMD EPYC).", "r²SCAN+rVV10 climbing elastic band in our DFT code, with a search for lower electronic states at its top (70 atoms): 1,863 s on 16 vCPUs (AMD EPYC).", "single points in our DFT code, with searches for lower electronic states, by r²SCAN+rVV10, rev-vdW-DF2, RPBE, 4 runs (1 to 70 atoms): 42 to 868 s each on 16 vCPUs (AMD EPYC, Intel Xeon).", "HSE06+rVV10 single point in our DFT code, started from r²SCAN+rVV10's, with searches for lower electronic states, 2 runs (70 atoms): 24 to 36 s each on one H100.", "single points in our DFT code, with searches for lower electronic states, by r²SCAN+rVV10 (69 atoms): 271 s on 16 vCPUs (Intel Xeon).", "HSE06+rVV10 single point in our DFT code, started from r²SCAN+rVV10's, with searches for lower electronic states, 2 runs (1 to 69 atoms): 11 to 24 s each on one H200.", "r²SCAN+rVV10 relaxation of the solid metal in our DFT code (1 atoms): 24 s on 8 vCPUs (AMD EPYC)."]}